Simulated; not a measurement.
{"formula": "KAgUS3", "space_group": "Cmcm", "property": "magnetic ground state among collinear orders", "method": {"name": "r²SCAN+rVV10", "program": "dft", "known_error": "On compounds of Ce, Yb and the actinides in our tests, it told rightly whether a magnet has a net moment or is an antiferromagnet in 29 of 41, and gave moments to 30 of 43 that have no magnetic order. Its competing phases and elements may have used any of our builds. Put on one zero, their energies agreed within 0.13 meV per atom in nine of ten, but about one magnetic run in fifty ended in another state."}, "notes": ["The moments are spins alone, and a site's is that within a sphere whose radius is about 0.4 of its atom's shortest bond.", "A label such as S1 counts that element's sites, in the structure's order.", "The values with spin–orbit coupling rest on a further run, with no atom moved and the spins started along c. All the others leave it out. A small change in an actinide's spin doesn't show that the coupling matters little.", "A partly filled 5f shell has several states in r²SCAN, and a calculation can end in one that is up to 0.1 eV per atom above the lowest, with another gap and another ranking of the magnetic orders.", "The moments on uranium are the spins alone, without the orbital moment, which opposes the spin and is usually as large or larger. The real moments on uranium, and their order, may be quite different, or they may vanish.", "r²SCAN puts the filled 5f levels of uranium too high and the empty ones too low, so the real gap may be much wider than r²SCAN's.", "With spin–orbit coupling a gap in r²SCAN+rVV10 is usually too narrow, so it needn't be nearer the real one than the gap without."], "caution": "Some of these results are doubtful; see the notes after them.", "structure": {"cell": {"a": 4.076, "b": 13.784, "c": 10.495}, "sites": [["K", "4c", 0, 0.2591, 0.25], ["Ag", "4c", 0, 0.5466, 0.25], ["U", "4a", 0, 0, 0], ["S", "4c", 0, 0.9364, 0.25], ["S", "8f", 0, 0.3701, 0.5423]], "relaxed_in": "r²SCAN+rVV10", "starting_structure": "a calculated one from the Open Quantum Materials Database"}, "values": {"magnetic_order": "ferromagnetic", "kind_of_order_is_decided_in_this_method": false, "net_moment_μB_per_formula_unit": 2.0, "magnetisation_T": 0.16, "site_moments_μB": {"U": 1.94, "S1": -0.05, "S2": -0.05}, "with_spin_orbit": {"sizes_of_spin_moments_μB": {"U": 1.82}, "net_spin_moment_μB_per_formula_unit": 1.9}, "without_it_on_the_same_k_points": {"sizes_of_spin_moments_μB": {"U": 1.94}, "net_spin_moment_μB_per_formula_unit": 2.0}, "list_of_orders": [{"order": "parallel spins", "energy_meV_per_magnetic_atom": 0}, {"order": "spins opposed in none of the U–U pairs at 4.08 Å, none at 5.25 Å and all at 7.19 Å", "energy_meV_per_magnetic_atom": 0.3}, {"order": "spins opposed in half of the U–U pairs at 4.08 Å, none at 5.25 Å and 1/4 at 7.19 Å", "energy_meV_per_magnetic_atom": 3.4}, {"order": "spins opposed in none of the U–U pairs at 4.08 Å, half at 5.25 Å and none at 7.19 Å", "energy_meV_per_magnetic_atom": 4.6}, {"order": "spins opposed in none of the U–U pairs at 4.08 Å, all at 5.25 Å and none at 7.19 Å", "energy_meV_per_magnetic_atom": 9.0}]}, "ground_state": {"method": "r²SCAN+rVV10", "program": "dft", "energy_above_hull_meV_per_atom": 0}, "notes_on_the_results": {"notes": ["By their coarse meshes of k-points, the list's energies can be several meV off.", "The magnetic order is undecided, since the lowest states are too close to rank with confidence. One of them has opposed spins and no net moment, and the values are for another. The pairs that S bridges at over 140° are U–S–U at 5.25 Å (143°).", "This is the lowest state found from 11 collinear starts. The list's distances and energies, per U, are from rougher runs with fewer k-points, on the structure relaxed from parallel spins. With the full k-points, and relaxed only where that promised a gain, the best other state lies 0.3 meV per U higher. In the rougher runs, an opposed order at +3.4 meV per U has a gap in r²SCAN+rVV10 that is 0.14 eV wider than parallel spins'. The list leaves out further states, from +4.9 up."]}}